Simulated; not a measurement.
{"formula": "PrIn2Cl5", "space_group": "Pnma", "property": "band gap under pressure", "method": {"name": "r²SCAN+rVV10, from cells of slightly less and more volume with the shape and atoms relaxed, at 0 K", "program": "our DFT code", "known_error": "In our tests of r²SCAN on nine mostly stiff crystals without moments, the gap's dE/d ln V was on average 1.0 eV from the measured one and its dE/dP 7 meV per GPa, though a soft crystal's error per GPa can be many times that; none of those tests used our PAW files with 4f in the core."}, "notes": ["With 4f held in the core, the band edges are those of the other electrons, and the real crystal may have a 4f level between them.", "The remaining notes are on the crystal's structure and ground state.", "Pr is calculated as trivalent, with its 4f electrons held in the core, so their moment and levels are left out. Its PAW file is pslibrary's, regenerated with an added f projector that was set by agreement with VASP.", "The gap in r²SCAN+rVV10 is usually too narrow, but the 4f levels that are left out, above all Pr's and Tb's, can really lie inside a wide gap, and make the real one narrower still."], "structure": {"cell": {"a": 12.559, "b": 8.832, "c": 7.991}, "sites": [["Pr", "4c", 0.0067, 0.25, 0.0785], ["In", "8d", 0.1703, 0.0091, 0.5572], ["Cl", "4c", 0.0038, 0.25, 0.4306], ["Cl", "4c", 0.1913, 0.25, 0.8875], ["Cl", "4c", 0.2884, 0.25, 0.3415], ["Cl", "8d", 0.0738, 0.5457, 0.1719]], "relaxed_in": "r²SCAN+rVV10", "starting_structure": "a calculated one from the Materials Project"}, "values": {"gap_slope_with_pressure_meV_per_GPa": -191, "gap_slope_with_log_volume_eV": 4.46, "least_direct_gap_slope_with_log_volume_eV": 4.64, "hydrostatic_bulk_modulus_GPa": 23.3}, "ground_state": {"method": "r²SCAN+rVV10", "program": "our DFT code", "energy_above_hull_meV_per_atom": 12, "band_gap_eV": 2.67, "magnetic_order_without_4f_moments": "none"}, "notes_on_the_results": {"notes": ["With 2% less and more volume (steps of 0.02 in ln V), and the shape and atoms relaxed, the pressure changes by +0.49 and −0.44 GPa, which is a bulk modulus of 23.3 GPa. Each 1% of volume changes a by 0.47%, b by 0.06% and c by 0.47%.", "The r²SCAN+rVV10 gap changes by −89 meV when squeezed and by +89 meV when stretched, so dE/d ln V is 4.46 eV and dE/dP is −190.9 meV per GPa.", "The least direct gap changes by −94 meV when squeezed and by +91 meV when stretched, so its dE/d ln V is 4.64 eV and its dE/dP is −198.6 meV per GPa."]}, "run_times": {"this_property": ["Our DFT code, r²SCAN+rVV10 relaxation in a fixed cell, 8 runs (32 atoms, 48 k-points): from 17 s (1 step) to 47 s (3 steps) on 16 vCPUs, summing to 4.4 min.", "Our DFT code, r²SCAN+rVV10 single point with band energies, 3 runs (32 atoms, 18 k-points, bands at 21 k-points): 20 to 46 s each on 16 vCPUs, summing to 1.8 min.", "Together these used 99 vCPU-minutes."]}}